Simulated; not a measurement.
{"formula": "BaCa2MgPt", "space_group": "P4/mmm", "property": "orbital make-up of the electronic states", "method": {"name": "r²SCAN, with Löwdin's projections of the states", "program": "our DFT code", "known_error": "In our tests on 61 crystals, our DFT code and VASP agreed within 0.05 eV on a centre and 1 point on a share nine times in ten, but another choice of orbitals often changes a share by 10 to 60% of itself, and typically moves a centre by 0.1 eV, or by 0.3 for an early metal's d and 0.7 for a metal's p."}, "notes": ["Our DFT code projects the states on free atoms' orbitals, made orthogonal by Löwdin's method, and our own script averages over energy, so counts and shares are approximate.", "The values leave out spin–orbit coupling.", "The remaining notes are on the crystal's structure and ground state.", "r²SCAN can give a metal moments that are too large, or that the real one lacks, and can choose the wrong order."], "caution": "Some of these results are doubtful; see the notes after them.", "structure": {"cell": {"a": 5.628, "c": 5.373}, "sites": [["Ba", "1a", 0, 0, 0], ["Ca", "2e", 0, 0.5, 0.5], ["Mg", "1c", 0.5, 0.5, 0], ["Pt", "1d", 0.5, 0.5, 0.5]], "relaxed_in": "r²SCAN", "starting_structure": "a calculated one from the Alexandria database"}, "values": {"filled_shells": null, "shares_at_the_fermi_level_percent": null}, "ground_state": {"method": "r²SCAN", "program": "our DFT code", "energy_above_hull_meV_per_atom": 81, "magnetic_order": "ferromagnetic"}, "notes_on_the_results": {"notes": ["A run for this analysis departs from the ground state's: a moment differs by 0.75 μB. So one of the two isn't converged, or they are in different states. For that reason its figures, which follow, don't count as the crystal's values. Filled states per atom, of the shells that this analysis covers, with their centre, and in brackets their mean energies around the 10% and the 90% mark: Ba 5p, 6.0 electrons at −14.61 eV (−14.65 to −14.57); Pt 5d, 9.6 electrons at −3.10 eV (−3.34 to −2.85). Energies are from the Fermi level, and states are counted down to −12 eV, or −17 for Ba 5p. A shell may have gaps between its marks, and a little weight in a distant band can pull either one far out.", "A run for this analysis departs from the ground state's: a moment differs by 0.75 μB. So one of the two isn't converged, or they are in different states. For that reason its figures, which follow, don't count as the crystal's values. States at the Fermi level, per eV and per atom of each element: Ba 5d 1.045, Ca 3d 0.309 and Pt 5d 0.075. So the states there are 44% Ba 5d, 26% Ca 3d, 3% Pt 5d and 27% in other orbitals. The d shells of Ba and Ca are wide enough to take in part of their neighbours' states, so their shares can be too high. All the states, of both spins, per eV and atom: 0.478 at the Fermi level. Below it they average 0.839 over 0.3 eV and 0.564 over 1.5 eV, and above it 0.715 and 0.810. Averaged over about 0.1 eV, the curve that gives those means has 0.837 at its own Fermi level, so the figures at the Fermi level depend much on how the states are smeared and sampled. Within 1.5 eV of the Fermi level, and averaged over about 0.1 eV, that density is highest (1.12) at +1.35 eV. It is lowest (0.32) at the lower end of that range."]}, "run_times": {"this_property": ["Our DFT code, r²SCAN single point with density of states, 8 runs (5 atoms, 12×12×12 k-mesh for the density of states, spin-polarised): from 25 s (7×7×7 k-mesh) to 61 s (10×10×10 k-mesh) on 16 vCPUs (AMD EPYC), summing to 5.3 min.", "Of these, the runs added for the analysis of the shells (methods run: r²SCAN) used 43 vCPU-minutes.", "Of these, the runs added for the analysis of the Fermi level (methods run: r²SCAN) used 42 vCPU-minutes.", "A calculation may also rest on runs that weren't added for it."]}}